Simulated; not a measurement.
{"formula": "KRaGdWO6", "space_group": "F-43m", "property": "relaxed structure and formation energy", "method": {"name": "r²SCAN", "program": "dft", "known_error": "On oxides and halides in our tests, it missed measured formation enthalpies by 0.07 eV per atom and volumes by 1% on average."}, "notes": ["DFT took every step of the relaxation. No distortion of lower symmetry was looked for, except any that an order of spins or orbitals brings, so the crystal may be unstable against one.", "The values with spin–orbit coupling rest on a further run, with no atom moved and the spins started along c. All the others leave it out.", "The hull is built from a list of measured and predicted phases of these elements, in the same method. Most of those were relaxed by a learned potential and then loosely by DFT, which in a few left the potential's cell as it was.", "In our tests the cohesive energies of 22 transition metals missed by 0.4 eV per atom on average, and a compound carries its elements' errors in proportion.", "Our list of phases has no other structure of this formula, so none was compared.", "Nearly all the compounds of Ra from which the hull is built are copies of like elements' compounds, so a missing competing phase is likelier than usual.", "Radium has no stable isotope, so this crystal is radioactive.", "The gap in r²SCAN is typically 20 to 30% too narrow, by our tests.", "r²SCAN can choose the wrong magnetic order, or give one to a crystal that really has none."], "caution": "Some of these results are doubtful; see the notes after them.", "structure": {"cell": {"a": 8.445}, "sites": [["K", "4a", 0, 0, 0], ["Ra", "4b", 0.5, 0.5, 0.5], ["Gd", "4c", 0.25, 0.25, 0.25], ["W", "4d", 0.75, 0.75, 0.75], ["O", "24g", 0.5215, 0.25, 0.25]], "relaxed_in": "r²SCAN", "before_relaxation": {"source": "a guess, made by putting other elements into another crystal's structure, with its cell estimated from like compounds, by learned potentials and a fit to DFT's volumes", "space_group": "F-43m", "cell": {"a": 8.482}, "sites": [["K", "4a", 0, 0, 0], ["Ra", "4b", 0.5, 0.5, 0.5], ["Gd", "4c", 0.25, 0.25, 0.25], ["W", "4d", 0.75, 0.75, 0.75], ["O", "24g", 0.5204, 0.25, 0.25]]}}, "values": {"formation_energy_eV_per_atom": -2.916, "energy_above_hull_meV_per_atom": 0, "cohesive_energy_eV_per_atom": 6.05, "band_gap_eV": 2.88, "gap_is_direct": false, "least_direct_gap_eV": 2.91, "density_g_per_cm3": 7.74, "volume_Å3_per_atom": 15.06, "magnetic_order": "ferromagnetic", "kind_of_order_is_decided_in_this_method": false, "net_moment_μB_per_formula_unit": 7.0, "formation_energy_with_spin_orbit_eV_per_atom": -2.91, "band_gap_with_spin_orbit_eV": 2.86, "dimensions_of_bonding": 3, "is_polar": false, "nearest_neighbours_Å": {"W–O": 1.93, "Gd–O": 2.29, "K–O": 2.99, "Ra–O": 2.99}, "neighbours": {"K": "12 O at 2.99 Å [KO₁₂ cuboctahedron]", "Ra": "12 O at 2.99 Å [RaO₁₂ cuboctahedron]", "Gd": "6 O at 2.29 Å [GdO₆ octahedron]", "W": "6 O at 1.93 Å [WO₆ octahedron]", "O": "1 W at 1.93 Å, 1 Gd at 2.29 Å, 2 Ra at 2.99 Å and 2 K at 2.99 Å"}, "shortest_distances_of_other_pairs_Å": {"K–Gd": 3.66, "K–W": 3.66, "Ra–Gd": 3.66, "Ra–W": 3.66}, "lowest_mixture_of_other_formulas": [{"formula": "Ra2WO5", "space_group": "Pnma", "share_of_atoms": 0.4, "formation_energy_eV_per_atom": -2.86, "structure_is_by_analogy": true}, {"formula": "K2WO4", "space_group": "C2/m", "share_of_atoms": 0.35, "formation_energy_eV_per_atom": -2.372, "structure_is_from": "the Materials Project"}, {"formula": "Gd2O3", "space_group": "Ia-3", "share_of_atoms": 0.25, "formation_energy_eV_per_atom": -3.722, "structure_is_from": "the Materials Project"}], "energy_above_that_mixture_meV_per_atom": -11}, "notes_on_the_results": {"notes": ["The lowest orders that were compared lie within 1 meV per magnetic atom of each other, so in this method the crystal would order only below about 10 K, if at all, unless other pairs of spins couple more strongly.", "Through its 12 O, Ra shares faces with 4 Gd and 4 W, and corners with 12 Ra. Through its 6 O, Gd shares faces with 4 Ra, and corners with 6 W. Through its 6 O, W shares faces with 4 Ra, and corners with 6 Gd. That count leaves out K.", "The formation energy is relative to bcc K, bcc Ra, ferromagnetic hcp Gd, bcc W and O₂ molecules.", "The relaxed crystal is itself among the listed phases, one built by analogy with a form of KBaGdWO₆.", "The magnetic order is undecided, since the lowest states are too close to rank with confidence.", "The gap depends on the order: in r²SCAN and on the same k-points, another state, with opposed spins and no net moment, has a gap that is 0.08 eV wider.", "The band gap is indirect, from Γ to X. Both edges of the gap belong to the majority spin. The least direct gap within one spin lies at X."]}, "run_times": {"relaxation_and_ground_state": ["r²SCAN single point, 6 runs (spin-polarised): from 13 s (10 atoms, 4×4×4 k-mesh, light settings) to 86 s (10 atoms, 8×8×8 k-mesh) on 4 vCPUs (Intel Xeon), summing to 4.9 min.", "r²SCAN single point (20 atoms, 256 k-points, spin-polarised): 43 s on 16 vCPUs (Intel Xeon).", "r²SCAN relaxation (10 atoms, 4×4×4 k-mesh, spin-polarised, 5 steps): 62 s on 4 vCPUs (Intel Xeon).", "r²SCAN single point with band energies, 3 runs (10 atoms, spin-polarised): from 31 s (4×4×4 k-mesh, bands at 7 k-points) to 1.8 min (8×8×8 k-mesh, bands at 32 k-points) on 4 vCPUs (Intel Xeon), summing to 3.8 min.", "r²SCAN+SOC single point with band energies (10 atoms, 4×4×4 k-mesh, bands at 7 k-points): 3.9 min on 4 vCPUs (Intel Xeon).", "Together these used 66 vCPU-minutes."]}}